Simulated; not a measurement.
{"formula": "BaMgSiO4", "space_group": "P6_3", "property": "surface energy and band edges", "of": {"face": "(1 1 -2 0)", "termination": "half a plane of Ba, with 3 O at 0.19 Å beneath it as cut"}, "method": {"name": "r²SCAN on a slab", "program": "dft"}, "notes": ["The cut leaves half of one plane on each side, and a face that ends in a whole plane can have very different values.", "The cut breaks 17.3 Ba–O (2.71 to 3.11 Å) and 4.3 Mg–O (1.94 Å) bonds per nm², for the two new faces together.", "The slab is bare and stoichiometric. A learned potential (PET-OMat) chose its cut and starting positions, from which r²SCAN relaxed it, with its middle held.", "The remaining notes are on the crystal's structure and ground state.", "The gap in r²SCAN is typically 20 to 30% too narrow, by our tests."], "caution": "Some of these results are doubtful; see the notes after them.", "structure": {"cell": {"a": 9.128, "c": 8.757}, "sites": [["Ba", "2a", 0, 0, 0], ["Ba", "2b", "1/3", "2/3", 0.0172], ["Ba", "2b", "1/3", "2/3", 0.5247], ["Mg", "6c", 0.0124, 0.3317, 0.2132], ["Si", "6c", 0.0116, 0.3398, 0.8179], ["O", "6c", 0.0619, 0.3498, 0.9982], ["O", "6c", 0.0908, 0.236, 0.7326], ["O", "6c", 0.0939, 0.5343, 0.7568], ["O", "6c", 0.194, 0.7632, 0.3005]], "relaxed_in": "r²SCAN", "starting_structure": "a calculated one from the Materials Project", "slab": {"atoms": 210, "thickness_A": 22.8, "surface_cell": {"a": 8.76, "b": 15.81, "gamma": 90.0}}}, "values": {"surface_energy_J_per_m2": null, "ionisation_energy_eV": null, "electron_affinity_eV": null}, "ground_state": {"method": "r²SCAN", "program": "dft", "energy_above_hull_meV_per_atom": 22, "magnetic_order": "none"}, "notes_on_the_results": {"notes": ["Those differ slightly, which adds to the error of any difference between the runs, and can by itself fail a check.", "More than 3.5 Å below the face, neighbouring atoms move 0.5 Å against each other as the slab relaxes, so it may no longer be a piece of this crystal. So its figures are unreliable, and none is given as a value."], "on_the_method": {"known_error": "None applies, since it gives no value."}}, "run_times": {"this_property": ["The learned potential PET-OMat, first guess at the structure, which DFT may not use (42 atoms): 13 s on 4 vCPUs (AMD EPYC).", "The learned potential PET-OMat, screening and relaxations of candidate slabs, 6 runs: from 2.2 min (at most 128 atoms, 1 face) to 9.5 min (at most 128 atoms, 7 faces) on 16 vCPUs, summing to 31 min.", "r²SCAN single point, 2 runs (126 atoms, cell with vacuum): 5.7 min (9 k-points) and 9.6 min (36 k-points) on 16 vCPUs (Intel Xeon).", "r²SCAN single point, 5 runs (42 atoms): from 31 s (24 k-points) to 59 s (30 k-points) on 4 vCPUs (Intel Xeon), summing to 3.7 min.", "r²SCAN single point, 15 runs: from 44 s (126 atoms, 9 k-points, cell with vacuum) to 24 min (210 atoms, 25 k-points, cell with vacuum) on 16 vCPUs, summing to 91 min.", "r²SCAN relaxation in a fixed cell, 4 runs (4 k-points, cell with vacuum): from 25 s (84 atoms, 7 steps) to 5.0 min (210 atoms, 8 steps) on 16 vCPUs, summing to 7.8 min.", "r²SCAN single point with band energies, 2 runs (bands at 14 k-points, cell with vacuum): 1.8 min (126 atoms, 9 k-points) and 5.3 min (210 atoms, 6 k-points) on 16 vCPUs (AMD EPYC).", "r²SCAN single point with band energies, 2 runs (42 atoms, bands at 1 k-point): 15 s (12 k-points) and 57 s (3×3×3 k-mesh) on 4 vCPUs (Intel Xeon).", "HSE06 single point with band energies (42 atoms, 12 k-points, bands at 1 k-point): 2.0 min on 16 vCPUs (Intel Xeon).", "Together these used 41 vCPU-hours.", "These runs were for 7 cuts of its faces together."]}}